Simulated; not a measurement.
{"formula": "CrIrSbO6", "space_group": "P4_2nm", "property": "electric field gradients and quadrupole couplings", "method": {"name": "r²SCAN+U (U = 1 eV on Cr)", "program": "dft", "known_error": "These runs use the DFT code's usual PAW data, as the ground state did."}, "notes": ["The gradients are for atoms at rest. Vzz is the tensor's principal value of largest size. A coupling is the size of eQVzz/h, for the isotope's tabulated quadrupole moment Q (Stone, IAEA, INDC(NDS)-0833, 2021). A site's number counts its element's sites in the structure's order.", "Spin–orbit coupling is left out, which can move the gradients at and beside Ir and Sb. In our tests it moved some heavy elements' by next to nothing, and Bi's in Bi₂Se₃ by over half.", "The gradients are those of the magnetic state, whose order, uneven filling of the orbitals or slight distortion can give a site a gradient or an asymmetry that the structure's symmetry forbids. Where it makes a site's atoms differ, the largest is given. An NQR line leaves out the hyperfine field of that order, which would split it.", "The gradient at Ir depends on how its open d shell is filled, which spin–orbit coupling, left out here, can change. In our tests on four salts of Fe with nearly degenerate d orbitals, the splittings were mostly 1.6 to 3 times too large.", "The remaining notes are on the crystal's structure and ground state.", "The magnetic orders were compared without spin–orbit coupling, which is strong on Ir, and can change which is lowest.", "r²SCAN+U can choose the wrong magnetic order, or give one to a crystal that really has none."], "caution": "The crystal's structure or ground state is in some doubt; see the notes after the results.", "values": {"sites": {"Cr": {"Vzz_1e21_V_per_m2": 1.53, "asymmetry": 0.5, "isotope": "53Cr", "quadrupole_coupling_size_MHz": 5.56, "highest_NQR_line_MHz": 2.89}, "Ir": {"Vzz_1e21_V_per_m2": -28.3, "asymmetry": 0.65, "Vzz_axis": "along c", "isotope": "191Ir", "quadrupole_coupling_size_MHz": 558, "highest_NQR_line_MHz": 298}, "Sb": {"Vzz_1e21_V_per_m2": 7.33, "asymmetry": 0.21, "isotope": "121Sb", "quadrupole_coupling_size_MHz": 96.2, "highest_NQR_line_MHz": 28.6}, "O1": {"Vzz_1e21_V_per_m2": -10.6, "asymmetry": 0.7, "isotope": "17O", "quadrupole_coupling_size_MHz": 6.59, "highest_NQR_line_MHz": 1.83}, "O2": {"Vzz_1e21_V_per_m2": -12.1, "asymmetry": 0.37, "isotope": "17O", "quadrupole_coupling_size_MHz": 7.49, "highest_NQR_line_MHz": 2.19}, "O3": {"Vzz_1e21_V_per_m2": -9.35, "asymmetry": 0.77, "isotope": "17O", "quadrupole_coupling_size_MHz": 5.79, "highest_NQR_line_MHz": 1.59}}}, "structure": {"cell": {"a": 4.565, "c": 9.314}, "sites": [["Cr", "2a", 0, 0, 0], ["Ir", "2a", 0, 0, 0.3341], ["Sb", "2a", 0, 0, 0.6671], ["O", "4c", 0.1926, 0.1926, 0.1642], ["O", "4c", 0.1951, 0.1951, 0.5014], ["O", "4c", 0.1948, 0.1948, 0.8353]], "relaxed_in": "r²SCAN+U (U = 1 eV on Cr)", "starting_structure": "a calculated one from the Alexandria database"}, "ground_state": {"method": "r²SCAN+U", "program": "dft", "energy_above_hull_meV_per_atom": 35, "magnetic_order": "ferrimagnetic"}, "notes_on_the_results": {"notes": ["By Löwdin's projections in the DFT code, Ir's d orbitals hold 6.98 electrons, and dxy + dx²−y² − (dxz + dyz)/2 − dz² is −0.24, with z along the axis of Vzz. These counts move charge from anions to cations, so they compare only between sites with like neighbours, and to about 0.03 electron. A positive imbalance makes Vzz more positive, but uneven p orbitals, which aren't counted, often outweigh it.", "The gradient at Ir is less sure than the known error says.", "The remaining notes are on the crystal's structure and ground state.", "The electrons with a U may settle in several states, and this is the lowest that a search found in this cell.", "The crystal has moments on Ir, which has no U, and in our tests on such compounds the gap in r²SCAN+U was typically a third of HSE06's.", "We don't give the band gap with spin–orbit coupling, which is in doubt."]}, "run_times": {"this_property": ["r²SCAN+U single point with electric field gradients (18 atoms, 196 k-points, spin-polarised): 2.4 min on 4 vCPUs (Intel Xeon).", "r²SCAN+U single point (18 atoms, 196 k-points, spin-polarised): 92 s on 4 vCPUs (Intel Xeon).", "Together these used 16 vCPU-minutes."]}}